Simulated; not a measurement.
{"formula": "MnFe2I6Br2", "space_group": "P-3", "property": "refractive index and optical absorption", "method": {"name": "r²SCAN+U+rVV10 by independent particles, moved to HSE06's gap, without excitons, local fields, phonons or spin–orbit coupling", "program": "dft", "known_error": "We have no test on magnets, and in our tests on 54 other crystals with direct gaps over 1.2 eV, it missed the refractive index measured below the gap by 3% on average."}, "notes": ["In a magnet one shift for all transitions is crude, and those within an ion's own shell, which colour many such crystals, are missing. Local fields would lower the index and the absorption most for light polarised perpendicular to its layers. In our tests on four layered semiconductors, that index less the one within the layers was 0.2 to 0.6 too high, so a large birefringence may be half the real one, and a small one many times too small or of the wrong sign. If p, d or f levels of I form a band edge, spin–orbit coupling mixes them, which can brighten a weak or forbidden transition, though not one that parity forbids.", "The onsets share the error of HSE06's gap. In our tests on 44 magnetic insulators of 3d metals, HSE06 missed the measured gap, mostly an edge of absorption, by 0.7 eV on average, and was usually too wide.", "The remaining notes are on the crystal's structure and ground state.", "In our tests on five chlorides and bromides, the gap in r²SCAN with a U was up to 1.5 eV too narrow.", "With spin–orbit coupling a gap in r²SCAN+U+rVV10 is usually too narrow, so it needn't be nearer the real one than the gap without.", "r²SCAN+U+rVV10 can choose the wrong magnetic order, or give one to a crystal that really has none."], "caution": "Some of these results are doubtful; see the notes after them.", "values": {"refractive_index_at_long_wavelengths": 2.21, "electronic_permittivity": 4.89, "refractive_index_at_589_nm": 2.93, "refractive_index_at_589_nm_by_polarisation": {"across c": 3.06, "along c": 2.66}, "birefringence_at_long_wavelengths": 0.051, "birefringence_at_589_nm": 0.406, "abbe_number": null, "onset_of_direct_absorption_at_1_per_μm_eV": 2.13, "onset_above_band_gap_eV": 0.15, "onset_of_direct_absorption_at_10_per_μm_eV": 2.18, "direct_absorption_at_589_nm_per_μm": 0, "efficiency_of_an_ideal_solar_cell_0.5_μm_thick_by_direct_absorption_percent": 18.3}, "structure": {"cell": {"a": 7.145, "c": 9.732}, "sites": [["Mn", "1a", 0, 0, 0], ["Fe", "2d", "1/3", "2/3", 0.2596], ["I", "6g", -0.0094, 0.3224, 0.175], ["Br", "2d", "1/3", "2/3", 0.4946]], "relaxed_in": "r²SCAN+U+rVV10 (U = 1.7 eV on Mn and 2.5 eV on Fe)", "starting_structure": "a calculated one from the Alexandria database"}, "ground_state": {"method": "r²SCAN+U+rVV10", "program": "dft", "energy_above_hull_meV_per_atom": 137, "magnetic_order": "antiferromagnetic"}, "notes_on_the_results": {"notes": ["Every transition is moved up by 0.57 eV, which makes the least direct gap 2.13 eV, as in HSE06. The band gap in HSE06 is 1.98 eV, and without phonons nothing is absorbed between the two.", "The transition across r²SCAN+U+rVV10's least direct gap is weak: its Kane energy 2|p|²/m is 0.05 eV, as a mean over polarisations (0.07 across c and 0.00 along c). No transition at that point up to 3.0 eV higher has a mean Kane energy of 1 eV. But absorption is strong just above that gap, so the transition across the least direct gap doesn't describe the edge.", "The polarisations' onsets lie close together: their spread, from where one reaches 1 per μm to where all do, is 0.02 eV.", "Up to 9 eV, the mean ε₂, smoothed by 0.1 eV, has peaks of 5.0 at 2.7 eV and 5.2 at 7.8 eV.", "The mean index rises by 0.3201 from 656 to 486 nm, for an Abbe number of 6.1, which doesn't count, since the crystal absorbs at or near those wavelengths.", "Sunlight (AM1.5G) offers 15.0 mA/cm² above the band gap of 1.98 eV, of which a film 500 nm thick on a mirror, with no reflection at its front, absorbs 11.9 by direct transitions. With only the radiative loss of a perfect absorber with that gap, a film's efficiency would be 18.3%.", "Spin–orbit coupling, which is left out, narrows the band gap by an estimated 0.33 eV, and may move the onsets by as much. The absorption at 589 nm could then be much stronger. A solar cell's efficiency could be far from this one.", "The remaining notes are on the crystal's structure and ground state.", "The ground state's band edges weren't searched for again with spin–orbit coupling, so its gap with that may be too wide."]}, "run_times": {"this_property": ["HSE06 single point with band energies (22 atoms, 9 k-points, bands at 4 k-points, spin-polarised): 2.0 min on 32 vCPUs (Intel Xeon).", "r²SCAN+U+rVV10 single point with independent-particle optics (22 atoms, 54 k-points, 337 bands, k·p interpolation between the k-points, spin-polarised): 2.9 min on 16 vCPUs (Intel Xeon).", "r²SCAN+U+rVV10 single point with independent-particle optics (22 atoms, 54 k-points, 1 k-point for the optics, 77 empty bands, spin-polarised): 1.9 min on 16 vCPUs (Intel Xeon).", "Together these used 2.3 vCPU-hours."]}}